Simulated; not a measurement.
{"formula": "Tl3Sr2PaO6", "space_group": "C2/m", "property": "refractive index and optical absorption", "method": {"name": "r²SCAN by independent particles, moved to HSE06's gap, without excitons, local fields, phonons or spin–orbit coupling", "program": "dft", "known_error": "In our tests on 54 crystals with direct gaps over 1.2 eV, it missed the refractive index measured below the gap by 3% on average, while Abbe numbers were about a quarter too high, and absorption near the edge was often only half the measured."}, "notes": ["The onsets share the error of HSE06's gap. In our three tests on gaps that end in an empty f level, HSE06 without spin–orbit coupling lay 0 to 1.1 eV above the measured optical gap.", "Coordinates of k are in the reciprocal axes of the conventional cell.", "The remaining notes are on the crystal's structure and ground state.", "Few compounds of Pa have been made, so a missing competing phase is likelier than usual.", "Where empty 5f levels set the gap, that in r²SCAN can be far narrower than a hybrid functional's, and we haven't tested it against measurement.", "With spin–orbit coupling a gap in r²SCAN is usually too narrow, so it needn't be nearer the real one than the gap without."], "caution": "Some of these results are doubtful; see the notes after them.", "structure": {"cell": {"a": 6.384, "b": 11.02, "c": 6.692, "beta": 107.97}, "sites": [["Tl", "2a", 0, 0, 0], ["Tl", "4g", 0, 0.3371, 0], ["Sr", "4h", 0, 0.1671, 0.5], ["Pa", "2d", 0, 0.5, 0.5], ["O", "4i", 0.2724, 0, 0.6986], ["O", "8j", 0.206, 0.3554, 0.676]], "relaxed_in": "r²SCAN", "starting_structure": "a calculated one from the Alexandria database"}, "values": {"refractive_index_at_long_wavelengths": 2.32, "electronic_permittivity": 5.4, "refractive_index_at_589_nm": 2.49, "refractive_index_at_589_nm_by_polarisation": {"perpendicular to the ab plane": 2.44, "along a": 2.5, "along b": 2.51}, "birefringence_at_long_wavelengths": 0.035, "birefringence_at_589_nm": 0.066, "abbe_number": 9.2, "onset_of_direct_absorption_at_1_per_μm_eV": 2.95, "onset_above_band_gap_eV": 0.08, "onset_of_direct_absorption_at_10_per_μm_eV": 3.16, "direct_absorption_at_589_nm_per_μm": 0, "efficiency_of_an_ideal_solar_cell_0.5_μm_thick_by_direct_absorption_percent": 5.0}, "ground_state": {"method": "r²SCAN", "program": "dft", "energy_above_hull_meV_per_atom": 58, "magnetic_order": "none"}, "notes_on_the_results": {"notes": ["Every transition is moved up by 0.53 eV, which makes the least direct gap 2.95 eV, as in HSE06. The band gap in HSE06 is 2.87 eV, and without phonons nothing is absorbed between the two.", "The transition across r²SCAN's least direct gap, at the zone-boundary point k = (0.5, 0.5, 0), is allowed: its Kane energy 2|p|²/m is 1.62 eV, as a mean over polarisations.", "Some polarisation reaches 1 per μm at 2.95 eV, and at 3.05 eV all of them do, a spread of 0.10 eV. The first polarisation lies along b and the last nearly perpendicular to the ab plane, 90° apart.", "Up to 10 eV, the mean ε₂, smoothed by 0.1 eV, has peaks of 4.4 at 3.6 eV, 6.6 at 6.2 eV and 6.2 at 7.6 eV.", "Sunlight (AM1.5G) offers 2.6 mA/cm² above the band gap of 2.87 eV, of which a film 500 nm thick on a mirror, with no reflection at its front, absorbs 2.1 by direct transitions. With only the radiative loss of a perfect absorber with that gap, a film's efficiency would be 5.0%.", "If p, d or f levels of Tl and Pa form a band edge, spin–orbit coupling mixes them, which can shrink the spread between polarisations. r²SCAN misplaces the f levels of Pa, so the transitions from or to them are unreliable.", "Spin–orbit coupling, which is left out, narrows the least direct gap by 0.18 eV, and may move the onsets by as much."]}, "run_times": {"this_property": ["HSE06 single point with band energies (12 atoms, 36 k-points, bands at 3 k-points): 95 s on 16 vCPUs (Intel Xeon).", "r²SCAN single point with independent-particle optics (12 atoms, 84 k-points, 121 bands, k·p interpolation between the k-points): 2.1 min on 4 vCPUs (Intel Xeon).", "r²SCAN single point with independent-particle optics (12 atoms, 84 k-points, 1 k-point for the optics, 42 empty bands): 55 s on 4 vCPUs (Intel Xeon).", "Together these used 38 vCPU-minutes."]}}